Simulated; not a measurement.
{"material": "amorphous Si₉₂B₈ oxynitride with 92% N", "family": "silicate glasses and oxynitrides", "design": {"base": "Si", "second": "B", "second_percent": 8, "third": null, "third_percent": 0, "fourth": null, "fourth_percent": 0, "nitrogen": 92}, "nominal_atomic_percent": {"B": 3.42, "N": 52.73, "O": 4.58, "Si": 39.27}, "method": "The learned potential PET-MAD-S 1.6 cooled 6 melts of about 100 atoms (starting temperature 4000 to 4400 K) at 110 to 120 K/ps, with its pressure corrected to DFT's, to 45% of their starting temperature, and then to 300 K in a few ps. r²SCAN+rVV10 then relaxed each glass's atoms and volume at 0 K. Springs kept the hot anions from pairing. So fast a quench leaves more disorder than a real glass has, and the composition may really crystallise or unmix. VASP then calculated the cells in r²SCAN+rVV10 at one k-point, without spin. A learned potential proposes how the ions follow a strain or a field, and directions in which it slides are pinned. That can leave one cell's modulus a fifth too high. The moduli are Voigt's averages, an upper bound. Neighbours are counted within 1.32 times the cation's usual distance to its three nearest anions, and their means are over the cations. The mean bond length averages each kind of bond's median. The formation energy is from the elements' crystals and molecules, with no correction. The electrons' responses are plain r²SCAN's. The spectrum is of independent electrons on a finer mesh, with the empty bands raised by HSE06's shift. Tauc's line is fitted where α is 30,000 to 200,000 per cm, and no gap is given where it ends well below the cells' lowest transitions. The index is at 633 nm, from ε∞ in a finite field, with that spectrum's dispersion.", "check_against_measurements": {"summary": "Against measurements on dense films and bulk glasses of oxides and oxynitrides, this method's mean error, and its root-mean-square error in a change, were: density 1% low and 5% (45 cases); Young's modulus 18% low and 21% (29 cases); index 1% high and 3% (34 cases); dielectric constant κ 3% low and 37% (76 cases); Tauc gap 13% low and 23% (31 cases, and 1 with no value). Over amorphous materials of all sorts, they were 1% high and 2% for 50 bond lengths, and 1% high and 13% for 53 coordination numbers. No formation energy or thermal conductivity was compared.", "properties": {"density": {"bar": "met", "least_change_taken_as_resolved": "12%"}, "Young's modulus": {"bar": "missed, with an error in a change of 21% (23% among films), against a bar of 11% and 64% for predicting no change", "least_change_taken_as_resolved": "26%"}, "refractive index": {"bar": "missed, with an error in a change of 4.1% among films, against a bar of 3.5% and 19% for predicting no change", "least_change_taken_as_resolved": "7%"}, "dielectric constant κ": {"bar": "missed, with an error in a change of 37% (45% among films), against a bar of 15% and 90% for predicting no change", "least_change_taken_as_resolved": "45%"}, "Tauc gap": {"bar": "missed, with an error in a change of 23%, against a bar of 9% and 39% for predicting no change", "least_change_taken_as_resolved": "26%"}, "mean bond length": {"bar": "missed, with an error in a change of 2.7% among films, against a bar of 2% and 22% for predicting no change", "least_change_taken_as_resolved": "4%"}, "mean coordination number": {"bar": "missed, with an error in a change of 13% (15% among films), against a bar of 10% and 69% for predicting no change", "least_change_taken_as_resolved": "17%"}}}, "density_g_per_cm3": {"mean": 2.965, "standard_error": 0.023, "cells": 6}, "youngs_modulus_gpa": {"mean": 245.768, "standard_error": 3.456, "cells": 6}, "refractive_index": {"mean": 1.997, "standard_error": 0.012, "cells": 4}, "static_dielectric_constant": {"mean": 8.016, "standard_error": 0.289, "cells": 4}, "tauc_gap_ev": {"mean": 4.349, "standard_error": 0.188, "cells": 4}, "mean_coordination": {"mean": 3.93, "standard_error": 0.009, "cells": 6}, "mean_bond_length_angstrom": {"mean": 1.719, "standard_error": 0.001, "cells": 6}, "formation_energy_ev_per_atom": {"mean": -1.181, "standard_error": 0.008, "cells": 6}, "neighbours": {"B": {"N": {"number": 3.0, "median_distance_angstrom": 1.464}}, "N": {"B": {"number": 0.19, "median_distance_angstrom": 1.464}, "Si": {"number": 2.816, "median_distance_angstrom": 1.741}}, "O": {"Si": {"number": 2.0, "median_distance_angstrom": 1.641}}, "Si": {"N": {"number": 3.771, "median_distance_angstrom": 1.741}, "O": {"number": 0.237, "median_distance_angstrom": 1.641}}}, "spectrum": {"note": "Near and below the gap it includes the defect states that so fast a quench leaves.", "photon_energy_ev": [3.3, 3.8, 4.3, 4.8, 5.3, 5.8, 6.3, 6.8, 7.3], "epsilon_2": [0.002, 0.013, 0.049, 0.152, 0.348, 0.625, 1.079, 1.585, 2.127]}, "notes_on_the_results": {"remarks": ["HSE06's highest filled and lowest empty levels at Γ, which may be a defect's, lie 4.22, 4.30, 3.34, 3.89 eV apart in the cells. It puts the six levels on each side of the gap 0.92 eV further apart, on average, than r²SCAN does.", "Tauc's line is fitted to the cells' mean r²SCAN spectrum of independent electrons, raised by that much, where α is 30,000 to 200,000 cm⁻¹. α first reaches 10,000 cm⁻¹ at 4.55 eV and 100,000 cm⁻¹ at 6.00 eV.", "The cells' own indices are 1.963, 2.008, 2.017, 2.000, and those cells' mean density is 2.960 g/cm³."]}, "run_times": ["melt and quench on the learned potential PET-MAD-S 1.6, 6 runs (98 to 101 atoms): 3,693 to 3,912 s each on 4 vCPUs (AMD EPYC).", "r²SCAN+rVV10 relaxation in VASP, 6 runs (98 to 101 atoms): 183 to 563 s each on 16 vCPUs (AMD EPYC, Intel Xeon).", "r²SCAN response to a field in VASP, 4 runs (98 to 101 atoms): 430 to 2,833 s each on 16 vCPUs (AMD EPYC, Intel Xeon).", "r²SCAN+rVV10 force constants in VASP, 4 runs (98 to 101 atoms): 378 to 802 s each on 16 vCPUs (AMD EPYC, Intel Xeon).", "r²SCAN+rVV10 elastic constants in VASP, 6 runs (98 to 101 atoms): 443 to 3,295 s each on 16 vCPUs (AMD EPYC, Intel Xeon).", "HSE06 levels in VASP, 4 runs (98 to 101 atoms): 60 to 105 s each on 16 vCPUs (AMD EPYC, Intel Xeon).", "r²SCAN optical spectrum in VASP, 4 runs (98 to 101 atoms): 206 to 462 s each on 16 vCPUs (AMD EPYC, Intel Xeon)."]}